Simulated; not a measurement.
{"formula": "Cr2AsO6", "space_group": "P4_2/mnm", "property": "magnetic ordering temperature, exchange couplings and magnons", "method": {"name": "r²SCAN linear response, with a classical Monte Carlo", "program": "The DFT code and UppASD 6.0.2"}, "notes": ["The spins are turned slightly, with all the electrons free to relax, and the energy is mapped on E = −Σ J e·e over pairs of unit vectors, so a positive J favours parallel spins.", "The response leaves out the U with which the crystal was relaxed.", "The Curie–Weiss temperature is much rougher than an ordering temperature, and can have the wrong sign where couplings compete.", "A coupling's neighbours are the number of such pairs that an atom of its first site has, on average.", "The remaining notes are on the crystal's structure and ground state.", "r²SCAN+U can choose the wrong magnetic order, or give one to a crystal that really has none."], "caution": "Some of these results are doubtful; see the notes after them.", "structure": {"cell": {"a": 4.417, "c": 8.733}, "sites": [["Cr", "4e", 0, 0, 0.334], ["As", "2a", 0, 0, 0], ["O", "4f", 0.295, 0.295, 0], ["O", "8j", 0.3091, 0.3091, 0.3404]], "relaxed_in": "r²SCAN+U (U = 1 eV on Cr)", "starting_structure": "a calculated one from the Alexandria database"}, "values": {"curie_temperature_K": 153, "mean_field_temperature_K": 235, "curie_weiss_temperature_K": 235, "model_keeps_the_order": true, "magnon_bandwidth_meV": 95, "spin_wave_stiffness_meV_Å2": 87, "exchange_stiffness_pJ_per_m": 2.1, "mean_spins_with_what_they_induce_μB": {"Cr": 2.5}, "chief_couplings": [{"pair": "Cr–Cr", "distance_Å": 2.9, "neighbours": 1, "J_meV": -6.9}, {"pair": "Cr–Cr", "distance_Å": 3.45, "neighbours": 4, "J_meV": 14.0}, {"pair": "Cr–Cr", "distance_Å": 5.28, "neighbours": 4, "J_meV": 3.6}, {"pair": "Cr–Cr", "distance_Å": 5.37, "neighbours": 4, "J_meV": 1.6}, {"pair": "Cr–Cr", "distance_Å": 5.37, "neighbours": 4, "J_meV": -0.5}]}, "ground_state": {"method": "r²SCAN+U", "program": "dft", "energy_above_hull_meV_per_atom": 8, "magnetic_order": "ferromagnetic"}, "notes_on_the_results": {"notes": ["An oxide or a halide without a gap is often a false metal, whose couplings can be far from the real crystal's.", "In this calculation it is a metal.", "All of one atom's couplings add up to: Cr +60.7 meV. The model fades them out between 12 and 24 Å, and each sum is of the faded ones, though the chief couplings are given whole.", "In the model this order is stable against every small turn, so no spiral, canting or other order lies lower.", "The magnons are from linear spin-wave theory without anisotropy. Their stiffness is the geometric mean of three principal values that run from 43 to 120 meV Å². The higher magnons would be broadened by the electrons' spin flips.", "The response is on a k-mesh of 512 points, with a smearing of 0.1 eV.", "A metal's distant couplings converge slowly. In our test on 142 metals of up to 16 atoms, by the force theorem, a k-mesh 1.5 times as fine, with the couplings faded out by 36 Å, changed the mean-field temperature by a median 1%. It changed those stiffnesses and magnon speeds that we would give as values by a median 3%, and one in ten by over 14%, and it reversed the order's stability against small turns in 9 of the metals.", "The remaining notes are on the crystal's structure and ground state.", "The crystal lies 8 meV per atom above another structure of this formula, one from our own calculations in space group P2_1.", "The crystal comes out as a metal with its U, which suits insulators: a U favours moments, and an order of charges or orbitals that would open a gap can be missed."]}, "run_times": {"this_property": ["r²SCAN single point (18 atoms, 100 k-points, spin-polarised, light settings): 25 s on 4 vCPUs (AMD EPYC).", "r²SCAN single point with exchange couplings (18 atoms, 512 k-points, spin-polarised): 12 min on 4 vCPUs (Intel Xeon).", "UppASD, classical Heisenberg Monte Carlo temperature scan with the model's ground state and spin waves (4 spins and 2,748 couplings per cell, supercells of some thousands of spins): 4.7 min on 2 vCPUs (AMD EPYC).", "Together these used 58 vCPU-minutes."]}}